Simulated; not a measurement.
{"formula": "Mg(H2PO4)2·4H2O", "space_group": "P-1", "property": "band gap", "method": {"name": "HSE06, without phonons or spin–orbit coupling, but for the values that name the coupling", "program": "dft"}, "notes": ["Coordinates of k are in the reciprocal axes of the conventional cell."], "structure": {"cell": {"a": 7.491, "b": 7.688, "c": 9.025, "alpha": 67.37, "beta": 85.49, "gamma": 73.72}, "sites": [["Mg", "2i", 0.1446, 0.2314, 0.2952], ["H", "2i", 0.0058, 0.3273, 0.7962], ["H", "2i", 0.1783, 0.7369, 0.8727], ["H", "2i", 0.172, 0.6287, 0.5089], ["H", "2i", 0.2128, 0.8705, 0.0955], ["H", "2i", 0.3227, -0.0072, 0.8537], ["H", "2i", 0.3017, 0.0424, 0.0686], ["H", "2i", 0.3228, 0.4434, 0.3853], ["H", "2i", 0.3369, 0.8287, 0.4341], ["H", "2i", 0.3612, 0.5018, 0.5997], ["H", "2i", 0.4059, 0.4265, 0.2265], ["H", "2i", 0.4734, 0.9604, 0.3763], ["H", "2i", 0.5126, 0.2561, 0.8683], ["P", "2i", 0.0893, 0.0988, 0.6884], ["P", "2i", 0.2397, 0.4345, 0.9152], ["O", "2i", 0.026, 0.7931, 0.2019], ["O", "2i", 0.0368, 0.9083, 0.7403], ["O", "2i", 0.0562, 0.2297, 0.5145], ["O", "2i", 0.0652, 0.5016, 0.8109], ["O", "2i", 0.2537, 0.2616, 0.0716], ["O", "2i", 0.2634, 0.6126, 0.9491], ["O", "2i", 0.3009, 0.0554, 0.7342], ["O", "2i", 0.3061, 0.5857, 0.4928], ["O", "2i", 0.3213, 0.9189, 0.0497], ["O", "2i", 0.3362, 0.3666, 0.317], ["O", "2i", 0.3434, 0.9644, 0.3965], ["O", "2i", 0.4107, 0.3799, 0.8115]], "relaxed_in": "r²SCAN+rVV10", "starting_structure": "a measured one from the Crystallography Open Database"}, "values": {"band_gap_eV": 7.59, "gap_type": "indirect", "valence_top_at": "zone-boundary point k = (0.5, 0.5, 0)", "conduction_bottom_at": "Γ", "least_direct_gap_eV": 7.65, "least_direct_gap_at": "Γ", "band_gap_with_spin_orbit_eV": 7.59}, "ground_state": {"method": "r²SCAN+rVV10", "program": "dft", "energy_above_hull_meV_per_atom": 0, "band_gap_eV": 6.27, "magnetic_order": "none"}, "notes_on_the_results": {"notes": ["Spin–orbit coupling doesn't change the gap in r²SCAN on this structure, and so is taken not to change HSE06's.", "The remaining notes are on the crystal's structure and ground state.", "Its volume ends 5% smaller than in the measured structure from which it began. The calculation leaves out thermal and zero-point expansion."], "on_the_method": {"known_error": "In our tests on 19 crystals other than halides to which it gave over 6 eV, HSE06 missed the measured gap, mostly an edge of absorption, by 0.65 eV on average, and was usually too narrow."}}, "run_times": {"this_property": ["HSE06 single point with band energies (54 atoms, 12 k-points, bands at 6 k-points): 30 s on 16 vCPUs (AMD EPYC).", "r²SCAN single point, 2 runs (54 atoms): 11 s (3×3×3 k-mesh) and 24 s (100 k-points) on 16 vCPUs (AMD EPYC).", "r²SCAN single point with band energies, 2 runs (54 atoms, 3×3×3 k-mesh): 20 s (bands at 30 k-points) and 24 s (bands at 107 k-points) on 16 vCPUs (AMD EPYC).", "r²SCAN+SOC single point with band energies (54 atoms, 3×3×3 k-mesh, with a search for the band edges over many further k-points): 25 s on 16 vCPUs (AMD EPYC).", "Together these used 36 vCPU-minutes.", "Of these, the runs added for a study of the band edges with spin–orbit coupling (methods run: r²SCAN, r²SCAN+SOC) used 28 vCPU-minutes.", "A calculation may also rest on runs that weren't added for it."]}}